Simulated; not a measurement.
{"formula": "C19H14F2O5", "space_group": "P-1", "property": "band gap", "method": {"name": "HSE06, without phonons or spin–orbit coupling, but for the values that name the coupling", "program": "dft", "known_error": ""}, "notes": ["Coordinates of k are in the reciprocal axes of the conventional cell."], "values": {"band_gap_eV": 3.63, "gap_type": "indirect, but nearly direct", "valence_top_at": "zone-boundary point k = (0.5, 0, 0)", "conduction_bottom_at": "zone-boundary point k = (0.5, 0.5, 0)", "least_direct_gap_eV": 3.64, "least_direct_gap_at": "zone-boundary point k = (0.5, 0, −0.5)", "band_gap_with_spin_orbit_eV": 3.63}, "structure": {"cell": {"a": 7.231, "b": 7.106, "c": 15.838, "alpha": 80.6, "beta": 90.21, "gamma": 71.02}, "sites": [["C", "2i", 0.0128, -0.005, 0.317], ["C", "2i", 0.0014, 0.829, 0.7406], ["C", "2i", 0.0193, 0.7205, 0.0794], ["C", "2i", 0.0275, 0.2186, 0.0952], ["C", "2i", 0.0923, 0.9956, 0.6097], ["C", "2i", 0.1098, 0.1573, 0.182], ["C", "2i", 0.127, 0.6437, 0.7247], ["C", "2i", 0.1697, 0.1827, 0.9542], ["C", "2i", 0.1647, 0.6832, 0.9416], ["C", "2i", 0.185, 0.1582, 0.0432], ["C", "2i", 0.1798, 0.6537, 0.0292], ["C", "2i", 0.213, 0.8102, 0.5929], ["C", "2i", 0.2222, 0.4669, 0.4229], ["C", "2i", 0.2311, 0.6344, 0.651], ["C", "2i", 0.2906, 0.5908, 0.1659], ["C", "2i", 0.2892, 0.2426, 0.4245], ["C", "2i", 0.3077, 0.0719, 0.1759], ["C", "2i", 0.4333, 0.0167, 0.3312], ["C", "2i", 0.4806, 0.0049, 0.2371], ["H", "2i", 0.1046, 0.8506, 0.3032], ["H", "2i", 0.0788, 0.1338, 0.5656], ["H", "2i", 0.1004, 0.5441, 0.3752], ["H", "2i", 0.1382, 0.5067, 0.769], ["H", "2i", 0.1728, 0.4974, 0.4859], ["H", "2i", 0.1701, 0.1802, 0.4346], ["H", "2i", 0.2938, 0.1319, 0.9161], ["H", "2i", 0.2907, 0.6327, 0.9043], ["H", "2i", 0.2916, 0.8032, 0.5346], ["H", "2i", 0.3255, 0.4887, 0.6391], ["H", "2i", 0.341, 0.5284, 0.4087], ["H", "2i", 0.3452, 0.4519, 0.2126], ["H", "2i", 0.3462, 0.7082, 0.181], ["H", "2i", 0.4082, 0.1611, 0.4727], ["O", "2i", 0.0804, 0.6655, 0.164], ["O", "2i", 0.3438, 0.5508, 0.0824], ["O", "2i", 0.3588, 0.2073, 0.3403], ["O", "2i", 0.3561, 0.0699, 0.0921], ["O", "2i", 0.4626, 0.8694, 0.3862], ["F", "2i", 0.4001, 0.8811, 0.7864], ["F", "2i", 0.4044, 0.1897, 0.7662]], "relaxed_in": "r²SCAN+rVV10", "starting_structure": "a measured one from the Crystallography Open Database"}, "ground_state": {"method": "r²SCAN+rVV10", "program": "dft", "energy_above_hull_meV_per_atom": 286, "band_gap_eV": 2.84, "magnetic_order": "none"}, "notes_on_the_results": {"notes": ["Spin–orbit coupling doesn't change the gap in r²SCAN on this structure, and so is taken not to change HSE06's.", "The remaining notes are on the crystal's structure and ground state.", "Its volume ends 8% smaller than in the measured structure from which it began. The calculation leaves out thermal and zero-point expansion."]}, "run_times": {"this_property": ["HSE06 single point with band energies (80 atoms, 12 k-points, bands at 7 k-points): 36 s on 32 vCPUs (Intel Xeon).", "r²SCAN single point, 2 runs (80 atoms): 8 s (16 k-points) and 57 s (60 k-points) on 16 vCPUs (Intel Xeon).", "r²SCAN single point with band energies, 2 runs (80 atoms, 16 k-points): 28 s (bands at 38 k-points) and 39 s (bands at 56 k-points) on 16 vCPUs (Intel Xeon).", "r²SCAN+SOC single point with band energies (80 atoms, 16 k-points, with a search for the band edges over many further k-points): 53 s on 16 vCPUs (Intel Xeon).", "Together these used 69 vCPU-minutes.", "Of these, the runs added for a study of the band edges with spin–orbit coupling (methods run: r²SCAN, r²SCAN+SOC) used 49 vCPU-minutes.", "A calculation may also rest on runs that weren't added for it."]}}